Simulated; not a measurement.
{"material": "amorphous La₀.₆Al₀.₄O₁.₅ on InGaSb₂", "family": "amorphous insulators on silicon, germanium and other cubic channels", "design": {"channel": "InGaSb2", "host": "La", "guest": "Al", "share": 0.4, "nitrogen": 0}, "what": "one periodic stack of amorphous La₀.₆Al₀.₄O₁.₅ and InGaSb₂(001), with two interfaces", "formula": "Al26Ga24In24La40O111Sb40", "method": "A stack is periodic, with two abrupt interfaces on InGaSb₂(001), and has no native oxide, interlayer, hydrogen or fixed charge. Both of the channel's faces end in Ga and In. The insulator has just enough extra anions to take the electrons of the faces' cut bonds. The channel is an unstrained, ordered cell of eight atoms, and not a random alloy. The insulator was melted and quenched between the faces by the learned potential PET-MAD, with every mass set to 25 u, under restraints that keep the channel whole, its back bonds free of anions, the anions apart and the film unpolarised. Then r²SCAN relaxed it for up to about eight steps at one k-point, with the channel's inner planes held, and lined up the two sides by the potentials at their atoms. The insulator's edges are medians over 6 cells of the glass alone, which PET-MAD quenched and r²SCAN relaxed. They are from PBE0 with 1/ε∞ of exact exchange, in one snapshot of PET-MAD's zero-point and 300 K vibrations. The channel's edges are HSE06's at r²SCAN's lattice, with the valence edge raised as spin–orbit coupling raises r²SCAN's. The code is our DFT code, but for the channel's lattice and spin–orbit shift and the glass's ε∞, which are VASP's.", "check_against_measurements": {"summary": "This method failed its check, against internal photoemission from one group on 12 channels and photoemission from seven groups on silicon. Between channels, a change in the insulator's conduction edge over the channel's valence edge was 0.68 eV off (root mean square), where 0.5 was allowed and predicting no change gives 0.70. A change of insulator was 0.69 eV off for electrons, against 0.64, and 0.87 for holes, against 0.92. Without silica, both were about twice as far off as predicting no change. Against internal photoemission, the conduction edges of insulators other than silica lay 0.5 eV too low on silicon, on average, and 0.5 eV too high on germanium. Barriers for holes were 0.7 eV too high on average, and Al₂O₃'s and HfO₂'s on silicon 0.9 to 2.3 eV too high. Nine of the alloy channels weren't compared, SiGe among them. The channel's gap, which the barrier for electrons subtracts, is unchecked, as are the density, the permittivity and the bonds.", "properties": {}}, "caveats": ["The potential feels no long-range field, and it sets where the ions near the interface end up, and so the interface's dipole. Melting eight pairs again in r²SCAN moved their mean barriers by up to 0.7 eV, and the standard errors leave that out.", "A stack has a gap if r²SCAN gives it over 0.3 eV at its one k-point. The others are averaged in, and the mean is unsound if they are the majority.", "By our own rule, a cell is partly crystallised if its cations' strongest Bragg peak is over half a perfect crystal's. Glassy ones have 0.15 to 0.4 of it, and some lie between.", "The hybrid's gaps of these glasses can miss those of real films by about 2 eV either way. Silica's is 9.9 eV against a measured 8.9 (Afanas'ev and Stesmans, 2000)."], "caution": "Some of these results are doubtful; see the notes after them.", "this_stack": {"electron_barrier_ev": 2.948, "hole_barrier_ev": 2.899, "r2scan_gap_at_one_k_point_ev": 1.06}, "mean_of_all_stacks": {"electron_barrier_ev": 2.95, "hole_barrier_ev": 2.897, "percent_with_a_gap": 100.0}, "partly_crystallised": false, "strongest_bragg_peak_of_the_cations": 0.131, "mean_atom_of_the_channel_faces": {"bonds_to_insulator_anions": 2.188, "bonds_to_insulator_cations": 0.0, "bonds_along_the_face": 0.0, "share_with_under_four_bonds": 0.0}, "largest_force_left_ev_angstrom": 0.432, "quench_ps": 13.8, "structure_from_learned_potential": {"lattice_angstrom": [[12.697, 0.0, 0.0], [0.0, 12.697, 0.0], [0.0, 0.0, 34.722]], "sites_fractional": [["Ga", 0.9975, 0.0191, 0.4547], ["In", 0.2752, 0.2913, 0.4454], ["Ga", 0.9734, 0.4725, 0.4541], ["In", 0.2483, 0.762, 0.4499], ["Ga", 0.5286, 0.0394, 0.455], ["In", 0.7412, 0.2638, 0.4596], ["Ga", 0.4858, 0.5077, 0.4578], ["In", 0.8134, 0.8048, 0.4595], ["Sb", 0.1115, 0.3838, 0.4074], ["Sb", 0.3914, 0.134, 0.4081], ["Sb", 0.1157, 0.8921, 0.4071], ["Sb", 0.3936, 0.6418, 0.4114], ["Sb", 0.6153, 0.3885, 0.4102], ["Sb", 0.8767, 0.14, 0.4131], ["Sb", 0.6303, 0.8832, 0.4167], ["Sb", 0.8919, 0.6364, 0.4143], ["Ga", 0.9995, 0.2501, 0.3648], ["In", 0.2565, 0.008, 0.364], ["Ga", 0.0055, 0.7538, 0.3653], ["In", 0.2576, 0.5099, 0.3657], ["Ga", 0.5075, 0.258, 0.3642], ["In", 0.7539, 0.0046, 0.3661], ["Ga", 0.5133, 0.7624, 0.3659], ["In", 0.7568, 0.5103, 0.3669], ["Sb", 0.1164, 0.125, 0.32], ["Sb", 0.3836, 0.375, 0.32], ["Sb", 0.1164, 0.625, 0.32], ["Sb", 0.3836, 0.875, 0.32], ["Sb", 0.6164, 0.125, 0.32], ["Sb", 0.8836, 0.375, 0.32], ["Sb", 0.6164, 0.625, 0.32], ["Sb", 0.8836, 0.875, 0.32], ["Ga", 0.0, 0.0, 0.2743], ["In", 0.25, 0.25, 0.2743], ["Ga", 0.0, 0.5, 0.2743], ["In", 0.25, 0.75, 0.2743], ["Ga", 0.5, 0.0, 0.2743], ["In", 0.75, 0.25, 0.2743], ["Ga", 0.5, 0.5, 0.2743], ["In", 0.75, 0.75, 0.2743], ["Sb", 0.1164, 0.375, 0.2286], ["Sb", 0.3836, 0.125, 0.2286], ["Sb", 0.1164, 0.875, 0.2286], ["Sb", 0.3836, 0.625, 0.2286], ["Sb", 0.6164, 0.375, 0.2286], ["Sb", 0.8836, 0.125, 0.2286], ["Sb", 0.6164, 0.875, 0.2286], ["Sb", 0.8836, 0.625, 0.2286], ["Ga", 0.0, 0.25, 0.1828], ["In", 0.25, 0.0, 0.1828], ["Ga", 0.0, 0.75, 0.1828], ["In", 0.25, 0.5, 0.1828], ["Ga", 0.5, 0.25, 0.1828], ["In", 0.75, 0.0, 0.1828], ["Ga", 0.5, 0.75, 0.1828], ["In", 0.75, 0.5, 0.1828], ["Sb", 0.1164, 0.125, 0.1371], ["Sb", 0.3836, 0.375, 0.1371], ["Sb", 0.1164, 0.625, 0.1371], ["Sb", 0.3836, 0.875, 0.1371], ["Sb", 0.6164, 0.125, 0.1371], ["Sb", 0.8836, 0.375, 0.1371], ["Sb", 0.6164, 0.625, 0.1371], ["Sb", 0.8836, 0.875, 0.1371], ["Ga", 0.992, 0.0016, 0.0908], ["In", 0.2448, 0.2545, 0.091], ["Ga", 0.9887, 0.5058, 0.088], ["In", 0.2503, 0.7492, 0.0935], ["Ga", 0.5079, 0.9975, 0.0909], ["In", 0.7507, 0.2494, 0.0909], ["Ga", 0.5006, 0.5001, 0.0958], ["In", 0.761, 0.7406, 0.0883], ["Sb", 0.1105, 0.3766, 0.0424], ["Sb", 0.3869, 0.1312, 0.0479], ["Sb", 0.114, 0.8579, 0.0451], ["Sb", 0.3997, 0.6348, 0.0532], ["Sb", 0.6109, 0.3838, 0.0477], ["Sb", 0.8759, 0.1189, 0.0421], ["Sb", 0.6344, 0.8809, 0.0446], ["Sb", 0.8921, 0.6292, 0.0339], ["Ga", 0.0238, 0.216, 0.0003], ["In", 0.2369, 0.0124, 0.0114], ["Ga", 0.1154, 0.7235, 0.9856], ["In", 0.2788, 0.497, 0.0128], ["Ga", 0.456, 0.2914, 0.0055], ["In", 0.7808, 0.9619, 0.9883], ["Ga", 0.5167, 0.7515, 0.0042], ["In", 0.7042, 0.5437, 0.9994], ["O", 0.6684, 0.7414, 0.7127], ["La", 0.9372, 0.4795, 0.8406], ["La", 0.24, 0.4902, 0.8413], ["Al", 0.3927, 0.3095, 0.81], ["O", 0.6374, 0.8939, 0.6446], ["O", 0.2111, 0.6149, 0.9747], ["O", 0.7614, 0.094, 0.6198], ["La", 0.3955, 0.8231, 0.8318], ["O", 0.4242, 0.0603, 0.7333], ["O", 0.9193, 0.1005, 0.8408], ["La", 0.9746, 0.1517, 0.5845], ["La", 0.1222, 0.8795, 0.7786], ["O", 0.3753, 0.3139, 0.628], ["Al", 0.8029, 0.5749, 0.6051], ["O", 0.1194, 0.2206, 0.5537], ["O", 0.0172, 0.9104, 0.8832], ["O", 0.9293, 0.5612, 0.7635], ["O", 0.2375, 0.9516, 0.9553], ["La", 0.0785, 0.0398, 0.9311], ["O", 0.6677, 0.3773, 0.8007], ["Al", 0.6233, 0.4529, 0.6371], ["Al", 0.9252, 0.9612, 0.8498], ["O", 0.8491, 0.265, 0.5646], ["O", 0.6756, 0.3255, 0.6345], ["O", 0.3375, 0.4628, 0.5732], ["O", 0.0221, 0.5013, 0.5052], ["La", 0.7447, 0.2237, 0.6846], ["O", 0.015, 0.8447, 0.6383], ["La", 0.8905, 0.8031, 0.9228], ["O", 0.9204, 0.4343, 0.921], ["La", 0.5874, 0.114, 0.7604], ["O", 0.6414, 0.075, 0.8354], ["La", 0.8436, 0.4186, 0.5341], ["Al", 0.0116, 0.8349, 0.6887], ["O", 0.6871, 0.3128, 0.5157], ["La", 0.7514, 0.9055, 0.698], ["O", 0.5098, 0.2346, 0.9586], ["Al", 0.0609, 0.5994, 0.7763], ["La", 0.5003, 0.4526, 0.7336], ["Al", 0.3473, 0.0013, 0.7696], ["O", 0.7067, 0.4345, 0.9525], ["Al", 0.061, 0.6035, 0.6943], ["O", 0.4809, 0.269, 0.5624], ["O", 0.0585, 0.724, 0.9382], ["Al", 0.0258, 0.1934, 0.8429], ["O", 0.7982, 0.6246, 0.9232], ["La", 0.0455, 0.6712, 0.6061], ["O", 0.2703, 0.0454, 0.5394], ["O", 0.8055, 0.9133, 0.869], ["O", 0.9899, 0.7218, 0.5398], ["O", 0.4267, 0.4436, 0.8038], ["La", 0.8464, 0.8356, 0.5618], ["O", 0.4119, 0.8722, 0.5627], ["O", 0.3128, 0.2094, 0.9225], ["O", 0.1559, 0.633, 0.6589], ["O", 0.7273, 0.5466, 0.5623], ["O", 0.7584, 0.4483, 0.8684], ["O", 0.1213, 0.7022, 0.4791], ["La", 0.7027, 0.2468, 0.9691], ["O", 0.8797, 0.3508, 0.793], ["La", 0.1805, 0.4081, 0.5504], ["O", 0.3374, 0.418, 0.705], ["La", 0.008, 0.3611, 0.745], ["O", 0.1425, 0.3625, 0.8907], ["O", 0.5359, 0.268, 0.7194], ["O", 0.4258, 0.7978, 0.9665], ["O", 0.1351, 0.8424, 0.7108], ["O", 0.7185, 0.8522, 0.9428], ["O", 0.5304, 0.4998, 0.6691], ["O", 0.5125, 0.5531, 0.8948], ["O", 0.8551, 0.7006, 0.6056], ["La", 0.6355, 0.7028, 0.9112], ["Al", 0.588, 0.5509, 0.5517], ["La", 0.3669, 0.6531, 0.9218], ["La", 0.5352, 0.6928, 0.6562], ["O", 0.0903, 0.4725, 0.7982], ["O", 0.4192, 0.8275, 0.6729], ["O", 0.1228, 0.1153, 0.9911], ["O", 0.3041, 0.2612, 0.7758], ["O", 0.7467, 0.2028, 0.7647], ["La", 0.799, 0.5818, 0.7168], ["Al", 0.0838, 0.9247, 0.6061], ["La", 0.6736, 0.2216, 0.5793], ["O", 0.7204, 0.5524, 0.6446], ["O", 0.6543, 0.0659, 0.6976], ["Al", 0.92, 0.2962, 0.9132], ["O", 0.3421, 0.1012, 0.6557], ["O", 0.4293, 0.0165, 0.8128], ["O", 0.6041, 0.1513, 0.4734], ["O", 0.3827, 0.3988, 0.9811], ["O", 0.1038, 0.0514, 0.6246], ["Al", 0.5054, 0.1117, 0.8395], ["Al", 0.7606, 0.3422, 0.7666], ["O", 0.4479, 0.0071, 0.9375], ["O", 0.6872, 0.9357, 0.5669], ["O", 0.5468, 0.4969, 0.5066], ["O", 0.303, 0.6565, 0.8552], ["O", 0.5065, 0.1521, 0.8874], ["La", 0.1412, 0.7567, 0.8699], ["O", 0.1651, 0.8289, 0.5829], ["O", 0.9144, 0.4869, 0.6042], ["La", 0.2868, 0.4889, 0.6486], ["Al", 0.2246, 0.2524, 0.8863], ["La", 0.6403, 0.992, 0.9033], ["La", 0.0569, 0.123, 0.6824], ["La", 0.357, 0.2383, 0.7024], ["O", 0.1515, 0.2324, 0.7223], ["O", 0.165, 0.6009, 0.5533], ["La", 0.102, 0.4932, 0.9315], ["O", 0.9469, 0.2947, 0.8632], ["O", 0.3822, 0.4062, 0.4656], ["O", 0.3249, 0.8642, 0.7622], ["Al", 0.1885, 0.1896, 0.7701], ["O", 0.8659, 0.3846, 0.469], ["O", 0.9504, 0.9239, 0.802], ["O", 0.568, 0.8489, 0.8707], ["O", 0.9933, 0.9576, 0.5677], ["La", 0.099, 0.8753, 0.5178], ["O", 0.3707, 0.6471, 0.6309], ["Al", 0.4313, 0.1406, 0.9294], ["La", 0.6946, 0.8416, 0.8181], ["O", 0.0814, 0.7074, 0.8059], ["O", 0.9271, 0.9122, 0.4823], ["O", 0.1293, 0.1541, 0.8741], ["La", 0.4806, 0.9907, 0.6724], ["La", 0.3305, 0.7063, 0.5719], ["O", 0.7339, 0.9622, 0.7617], ["O", 0.9871, 0.2251, 0.9481], ["O", 0.4997, 0.2244, 0.8112], ["Al", 0.7898, 0.4873, 0.9166], ["O", 0.0716, 0.2164, 0.7957], ["O", 0.4672, 0.977, 0.4976], ["Al", 0.6602, 0.9969, 0.6112], ["La", 0.5754, 0.8377, 0.5302], ["La", 0.6098, 0.5302, 0.8291], ["O", 0.6962, 0.0777, 0.9588], ["O", 0.7427, 0.7775, 0.5118], ["O", 0.0956, 0.0662, 0.4909], ["O", 0.5428, 0.0762, 0.6086], ["O", 0.1395, 0.6059, 0.7353], ["Al", 0.3539, 0.9426, 0.5242], ["O", 0.5533, 0.4603, 0.591], ["O", 0.959, 0.7024, 0.6945], ["O", 0.7027, 0.6773, 0.8472], ["Al", 0.3609, 0.9011, 0.9401], ["O", 0.9392, 0.9473, 0.7074], ["O", 0.2712, 0.2438, 0.5023], ["O", 0.0803, 0.5684, 0.8738], ["Al", 0.0016, 0.4092, 0.6356], ["O", 0.4625, 0.6535, 0.7209], ["O", 0.776, 0.395, 0.7207], ["O", 0.2813, 0.8425, 0.5014], ["O", 0.6407, 0.5763, 0.76], ["O", 0.9869, 0.2692, 0.6407], ["Al", 0.5731, 0.6953, 0.7475], ["O", 0.3243, 0.3127, 0.8554], ["O", 0.5457, 0.7686, 0.7885], ["O", 0.7876, 0.2491, 0.9113], ["Al", 0.0722, 0.6288, 0.5164], ["La", 0.8819, 0.0681, 0.7675], ["O", 0.2945, 0.4915, 0.9115], ["O", 0.0016, 0.4777, 0.6824], ["La", 0.4336, 0.3837, 0.9139], ["La", 0.3674, 0.1393, 0.5956], ["O", 0.1251, 0.433, 0.6129], ["O", 0.5265, 0.6736, 0.5587], ["O", 0.9278, 0.9492, 0.9598], ["Al", 0.4377, 0.3799, 0.5895], ["O", 0.3282, 0.8226, 0.9001], ["La", 0.504, 0.2948, 0.4981], ["O", 0.5892, 0.6473, 0.9774], ["O", 0.9192, 0.191, 0.7163], ["La", 0.2928, 0.7457, 0.7086], ["Al", 0.1857, 0.1431, 0.5186], ["O", 0.2205, 0.873, 0.8317], ["La", 0.751, 0.252, 0.8452], ["O", 0.2177, 0.0552, 0.7688]]}, "structure_after_r2scan": {"lattice_angstrom": [[12.697, 0.0, 0.0], [0.0, 12.697, 0.0], [0.0, 0.0, 34.722]], "sites_fractional": [["Ga", 0.9893, 0.0103, 0.4541], ["In", 0.2686, 0.2865, 0.4457], ["Ga", 0.9695, 0.4677, 0.4547], ["In", 0.243, 0.7569, 0.4503], ["Ga", 0.5274, 0.0312, 0.4543], ["In", 0.7369, 0.2593, 0.4587], ["Ga", 0.4797, 0.5013, 0.4583], ["In", 0.8035, 0.798, 0.4591], ["Sb", 0.1087, 0.3827, 0.4071], ["Sb", 0.3882, 0.1314, 0.4089], ["Sb", 0.1125, 0.888, 0.4072], ["Sb", 0.3918, 0.6399, 0.4122], ["Sb", 0.6126, 0.3878, 0.4101], ["Sb", 0.876, 0.1386, 0.4129], ["Sb", 0.6296, 0.8808, 0.4145], ["Sb", 0.8912, 0.6335, 0.415], ["Ga", 0.9988, 0.2489, 0.3644], ["In", 0.254, 0.0053, 0.3644], ["Ga", 0.0034, 0.7513, 0.3652], ["In", 0.2561, 0.5087, 0.366], ["Ga", 0.5053, 0.2564, 0.3647], ["In", 0.7537, 0.0046, 0.3657], ["Ga", 0.5118, 0.7606, 0.3657], ["In", 0.756, 0.5095, 0.3674], ["Sb", 0.1164, 0.125, 0.32], ["Sb", 0.3836, 0.375, 0.32], ["Sb", 0.1164, 0.625, 0.32], ["Sb", 0.3836, 0.875, 0.32], ["Sb", 0.6164, 0.125, 0.32], ["Sb", 0.8836, 0.375, 0.32], ["Sb", 0.6164, 0.625, 0.32], ["Sb", 0.8836, 0.875, 0.32], ["Ga", 0.0, 0.0, 0.2743], ["In", 0.25, 0.25, 0.2743], ["Ga", 0.0, 0.5, 0.2743], ["In", 0.25, 0.75, 0.2743], ["Ga", 0.5, 0.0, 0.2743], ["In", 0.75, 0.25, 0.2743], ["Ga", 0.5, 0.5, 0.2743], ["In", 0.75, 0.75, 0.2743], ["Sb", 0.1164, 0.375, 0.2286], ["Sb", 0.3836, 0.125, 0.2286], ["Sb", 0.1164, 0.875, 0.2286], ["Sb", 0.3836, 0.625, 0.2286], ["Sb", 0.6164, 0.375, 0.2286], ["Sb", 0.8836, 0.125, 0.2286], ["Sb", 0.6164, 0.875, 0.2286], ["Sb", 0.8836, 0.625, 0.2286], ["Ga", 0.0, 0.25, 0.1828], ["In", 0.25, 0.0, 0.1828], ["Ga", 0.0, 0.75, 0.1828], ["In", 0.25, 0.5, 0.1828], ["Ga", 0.5, 0.25, 0.1828], ["In", 0.75, 0.0, 0.1828], ["Ga", 0.5, 0.75, 0.1828], ["In", 0.75, 0.5, 0.1828], ["Sb", 0.1164, 0.125, 0.1371], ["Sb", 0.3836, 0.375, 0.1371], ["Sb", 0.1164, 0.625, 0.1371], ["Sb", 0.3836, 0.875, 0.1371], ["Sb", 0.6164, 0.125, 0.1371], ["Sb", 0.8836, 0.375, 0.1371], ["Sb", 0.6164, 0.625, 0.1371], ["Sb", 0.8836, 0.875, 0.1371], ["Ga", 0.994, 0.0011, 0.0912], ["In", 0.2459, 0.2536, 0.0903], ["Ga", 0.9897, 0.5033, 0.0874], ["In", 0.25, 0.7497, 0.0928], ["Ga", 0.5069, 0.9982, 0.0907], ["In", 0.7545, 0.2448, 0.09], ["Ga", 0.5042, 0.4959, 0.0951], ["In", 0.7559, 0.743, 0.089], ["Sb", 0.1149, 0.3758, 0.04], ["Sb", 0.3853, 0.1269, 0.0471], ["Sb", 0.0994, 0.8444, 0.046], ["Sb", 0.4018, 0.6324, 0.0534], ["Sb", 0.6104, 0.3749, 0.0466], ["Sb", 0.8808, 0.1129, 0.0411], ["Sb", 0.6288, 0.8785, 0.0436], ["Sb", 0.8853, 0.6285, 0.0371], ["Ga", 0.0361, 0.206, 0.9998], ["In", 0.2382, 0.9956, 0.0131], ["Ga", 0.1537, 0.7534, 0.9766], ["In", 0.2837, 0.5002, 0.0094], ["Ga", 0.4583, 0.2835, 0.0024], ["In", 0.7765, 0.9525, 0.9869], ["Ga", 0.5216, 0.7388, 0.0027], ["In", 0.7087, 0.5313, 0.9993], ["O", 0.661, 0.7235, 0.7112], ["La", 0.9365, 0.4698, 0.8365], ["La", 0.2384, 0.4924, 0.8365], ["Al", 0.3803, 0.2978, 0.8126], ["O", 0.64, 0.8857, 0.6425], ["O", 0.2334, 0.6271, 0.9709], ["O", 0.7658, 0.0864, 0.6178], ["La", 0.399, 0.8161, 0.8289], ["O", 0.4244, 0.0541, 0.7308], ["O", 0.9184, 0.0864, 0.8405], ["La", 0.9615, 0.1478, 0.5924], ["La", 0.126, 0.8519, 0.7748], ["O", 0.372, 0.2915, 0.6285], ["Al", 0.786, 0.5692, 0.6048], ["O", 0.1065, 0.2048, 0.557], ["O", 0.0181, 0.9001, 0.8835], ["O", 0.9172, 0.565, 0.7673], ["O", 0.2214, 0.8861, 0.9624], ["La", 0.0656, 0.0284, 0.9318], ["O", 0.6712, 0.3518, 0.7985], ["Al", 0.6111, 0.4365, 0.6378], ["Al", 0.9303, 0.9463, 0.8479], ["O", 0.8426, 0.257, 0.563], ["O", 0.6694, 0.312, 0.6364], ["O", 0.3233, 0.4368, 0.574], ["O", 0.0176, 0.4947, 0.5058], ["La", 0.7769, 0.2086, 0.6801], ["O", 0.9959, 0.8319, 0.6349], ["La", 0.8936, 0.7869, 0.9222], ["O", 0.926, 0.4256, 0.9225], ["La", 0.5776, 0.1327, 0.7593], ["O", 0.6442, 0.0774, 0.8351], ["La", 0.835, 0.4119, 0.5337], ["Al", 0.0011, 0.8202, 0.6854], ["O", 0.6799, 0.3086, 0.5147], ["La", 0.7429, 0.8895, 0.6989], ["O", 0.5091, 0.2245, 0.9553], ["Al", 0.0539, 0.5918, 0.7751], ["La", 0.4695, 0.4501, 0.7331], ["Al", 0.3483, 0.9889, 0.7656], ["O", 0.7122, 0.4248, 0.9521], ["Al", 0.0562, 0.5953, 0.6933], ["O", 0.4718, 0.2514, 0.5606], ["O", 0.0655, 0.7197, 0.9368], ["Al", 0.0267, 0.1773, 0.8415], ["O", 0.8042, 0.612, 0.9219], ["La", 0.027, 0.6577, 0.6053], ["O", 0.2654, 0.0429, 0.5356], ["O", 0.8107, 0.8924, 0.8652], ["O", 0.9845, 0.716, 0.5392], ["O", 0.4136, 0.432, 0.8042], ["La", 0.8406, 0.832, 0.5607], ["O", 0.4029, 0.8787, 0.5638], ["O", 0.3157, 0.205, 0.9204], ["O", 0.1456, 0.6242, 0.6563], ["O", 0.7144, 0.535, 0.5622], ["O", 0.7637, 0.4337, 0.8673], ["O", 0.1186, 0.6941, 0.4797], ["La", 0.7083, 0.2362, 0.9652], ["O", 0.8847, 0.3314, 0.7912], ["La", 0.1656, 0.3905, 0.5493], ["O", 0.3109, 0.4095, 0.7022], ["La", 0.0112, 0.3295, 0.7403], ["O", 0.1275, 0.342, 0.9056], ["O", 0.5089, 0.2711, 0.7244], ["O", 0.4385, 0.7836, 0.9627], ["O", 0.1296, 0.8527, 0.7019], ["O", 0.7224, 0.8378, 0.9418], ["O", 0.5133, 0.4853, 0.6675], ["O", 0.515, 0.535, 0.892], ["O", 0.8358, 0.6954, 0.6034], ["La", 0.6395, 0.6848, 0.9097], ["Al", 0.5749, 0.5411, 0.5538], ["La", 0.3747, 0.6447, 0.9168], ["La", 0.5313, 0.6758, 0.6532], ["O", 0.0891, 0.4632, 0.7931], ["O", 0.4238, 0.8196, 0.6691], ["O", 0.1336, 0.1029, 0.9888], ["O", 0.3073, 0.2397, 0.776], ["O", 0.7527, 0.1889, 0.7566], ["La", 0.795, 0.5661, 0.7174], ["Al", 0.0715, 0.9162, 0.6063], ["La", 0.6671, 0.2168, 0.5799], ["O", 0.703, 0.5426, 0.6439], ["O", 0.6559, 0.0577, 0.6987], ["Al", 0.9405, 0.29, 0.9127], ["O", 0.3326, 0.0777, 0.6545], ["O", 0.4314, 0.0082, 0.8085], ["O", 0.6038, 0.1431, 0.4722], ["O", 0.3839, 0.3936, 0.98], ["O", 0.0901, 0.0372, 0.6296], ["Al", 0.504, 0.095, 0.8405], ["Al", 0.7667, 0.3257, 0.7642], ["O", 0.3997, 0.0058, 0.9544], ["O", 0.6836, 0.9326, 0.5655], ["O", 0.5337, 0.4956, 0.5078], ["O", 0.31, 0.6541, 0.8511], ["O", 0.4946, 0.0899, 0.8903], ["La", 0.1455, 0.7527, 0.869], ["O", 0.1601, 0.8272, 0.5839], ["O", 0.9024, 0.489, 0.6057], ["La", 0.2719, 0.4755, 0.6442], ["Al", 0.2132, 0.2443, 0.8893], ["La", 0.6555, 0.976, 0.8984], ["La", 0.0897, 0.0565, 0.6935], ["La", 0.3462, 0.2275, 0.698], ["O", 0.1573, 0.214, 0.7215], ["O", 0.1578, 0.5951, 0.5555], ["La", 0.1014, 0.502, 0.9316], ["O", 0.9566, 0.2846, 0.8617], ["O", 0.38, 0.3962, 0.4652], ["O", 0.3264, 0.8525, 0.7574], ["Al", 0.1917, 0.1718, 0.7695], ["O", 0.8607, 0.3805, 0.4683], ["O", 0.9653, 0.9116, 0.801], ["O", 0.5732, 0.8319, 0.869], ["O", 0.9877, 0.9543, 0.5674], ["La", 0.0925, 0.8699, 0.5178], ["O", 0.3546, 0.6422, 0.6331], ["Al", 0.4234, 0.1239, 0.9315], ["La", 0.6975, 0.8129, 0.8153], ["O", 0.0823, 0.6928, 0.8073], ["O", 0.9189, 0.9035, 0.4811], ["O", 0.1249, 0.1415, 0.8754], ["La", 0.4855, 0.9828, 0.6722], ["La", 0.3143, 0.7135, 0.5754], ["O", 0.7376, 0.9319, 0.7631], ["O", 0.9825, 0.2049, 0.9496], ["O", 0.49, 0.2221, 0.8228], ["Al", 0.7958, 0.4733, 0.9155], ["O", 0.0759, 0.1981, 0.795], ["O", 0.4652, 0.9649, 0.4961], ["Al", 0.6624, 0.9907, 0.6106], ["La", 0.5681, 0.8286, 0.5337], ["La", 0.6088, 0.5062, 0.8272], ["O", 0.6949, 0.0657, 0.9555], ["O", 0.7316, 0.7728, 0.5109], ["O", 0.0858, 0.0566, 0.4904], ["O", 0.5454, 0.0696, 0.609], ["O", 0.1299, 0.6197, 0.7345], ["Al", 0.349, 0.9384, 0.5222], ["O", 0.543, 0.4411, 0.5907], ["O", 0.9512, 0.6894, 0.6919], ["O", 0.7026, 0.6516, 0.8454], ["Al", 0.3546, 0.882, 0.9428], ["O", 0.9303, 0.9248, 0.7079], ["O", 0.2394, 0.2478, 0.502], ["O", 0.0812, 0.5589, 0.8712], ["Al", 0.9819, 0.4043, 0.6367], ["O", 0.4515, 0.6449, 0.7192], ["O", 0.7936, 0.3795, 0.7191], ["O", 0.2774, 0.8332, 0.5026], ["O", 0.6289, 0.5566, 0.7578], ["O", 0.9353, 0.275, 0.6435], ["Al", 0.5656, 0.6786, 0.7457], ["O", 0.2976, 0.3106, 0.8546], ["O", 0.5424, 0.7488, 0.7876], ["O", 0.801, 0.2429, 0.9103], ["Al", 0.0693, 0.6219, 0.5172], ["La", 0.8773, 0.0463, 0.7663], ["O", 0.2888, 0.4896, 0.908], ["O", 0.9988, 0.4692, 0.6837], ["La", 0.4215, 0.3729, 0.9118], ["La", 0.3652, 0.1157, 0.5946], ["O", 0.1054, 0.4118, 0.6125], ["O", 0.5192, 0.6654, 0.5658], ["O", 0.9244, 0.9381, 0.9594], ["Al", 0.4278, 0.3587, 0.5892], ["O", 0.3276, 0.8192, 0.899], ["La", 0.5022, 0.2856, 0.4973], ["O", 0.596, 0.635, 0.9773], ["O", 0.944, 0.1561, 0.7162], ["La", 0.2908, 0.7391, 0.7004], ["Al", 0.1697, 0.1365, 0.5191], ["O", 0.222, 0.8646, 0.828], ["La", 0.764, 0.2388, 0.8448], ["O", 0.2147, 0.0367, 0.7622]]}, "definitions": "The barrier for holes is the channel's valence edge less the insulator's, and that for electrons is the insulator's conduction edge less the channel's. By our own rule, the glass's valence edge passes over one filled level for every 20 anions, which in oxides usually puts it 0.2 to 0.7 eV under the highest, and with nitrogen can put it further. Its conduction edge passes over up to as many empty levels that are spread over fewer than ten atoms.", "notes_on_the_results": {"caveats": ["The channel has next to no gap in this calculation, and any that the real one has would lower the barrier for electrons."]}, "run_times": ["r²SCAN and HSE06 on the channel's crystal in our DFT code (8 atoms): 296 s on 16 vCPUs (Intel Xeon).", "melt, quench and vibrations of the glass with PET-MAD, 6 runs (100 atoms): 806 to 864 s each on 4 vCPUs (Intel Xeon).", "r²SCAN relaxation of the glass in our DFT code, 6 runs (100 atoms): 93 to 363 s each on 16 vCPUs (AMD EPYC, Intel Xeon).", "levels of the glass in our DFT code, once with HSE06 and twice with dielectric-dependent PBE0, 6 runs (100 atoms): 216 to 385 s each on 16 vCPUs (AMD EPYC).", "melt and quench of the insulator on the channel with PET-MAD, 10 runs (265 atoms): 784 to 1,376 s each on 16 vCPUs (AMD EPYC, Intel Xeon).", "r²SCAN relaxation of the stack in our DFT code, 10 runs (265 atoms): 485 to 908 s each on 16 vCPUs (AMD EPYC, Intel Xeon)."]}